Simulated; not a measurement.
{"formula": "BaSe2", "space_group": "C2/c", "property": "point defect", "of": {"defect": "interstitial H"}, "method": {"name": "HSE06 supercell at one k-point, with the atoms held where r²SCAN+rVV10 left them after a search in PBEsol, and corrected for its size", "program": "VASP 6.6.1, with our DFT code for the band gap and the permittivities, and pydefect 0.10.1 for the correction", "known_error": "This sort of defect wasn't checked systematically, but donors' levels deeper than 0.1 eV were 0.3 eV from measured ones on average, and anion vacancies' 0.5 eV."}, "notes": ["Charges from +1 to −1 were calculated, in a supercell of 48 atoms whose images lie 9.9 Å apart. There, at one mean-value k-point, away from Γ, VASP relaxed eleven defect structures with PBEsol, and then, with r²SCAN+rVV10, the best at each charge that the defect held. A relaxation stops, often at its first step in the second functional, once it is predicted to gain under 4 meV more in the first or 8 meV in the second, and that gain is counted. One that runs out of steps may have up to 50 meV left. The size correction (after Kumagai and Oba) uses a static permittivity of 8.4 to 13.5 by axis.", "Only the nearest neighbours are listed, so longer bonds may be left out."], "caution": "The crystal's structure or ground state is in some doubt; see the notes after the results.", "structure": {"cell": {"a": 9.775, "b": 4.915, "c": 9.314, "beta": 117.87}, "sites": [["Ba", "4e", 0, 0.1279, 0.25], ["Se", "8f", 0.1567, 0.3711, 0.0271]], "relaxed_in": "r²SCAN+rVV10", "starting_structure": "a measured one from the Crystallography Open Database"}, "values": {"host_band_gap_eV": 1.64, "stable_charges": [1, -1], "transition_levels": [{"charges": "+1/-1", "above_valence_band_eV": 0.88, "below_conduction_band_eV": 0.76}]}, "ground_state": {"method": "r²SCAN+rVV10", "program": "our DFT code", "energy_above_hull_meV_per_atom": 11, "magnetic_order": "none"}, "notes_on_the_results": {"notes": ["VASP then ran HSE06 on four of the defect's structures and on the perfect cell, with the atoms held. Those are the states that were stable in r²SCAN or might become so, and the hybrid hasn't tested any other charge. The valence-band top is the perfect cell's highest level, moved by r²SCAN's step from its k-point to the true top, and the gap of 1.6 eV is HSE06's by our DFT code.", "As the Fermi level rises through the gap, the defect's charge goes from +1 to −1. (+1/−1) lies 0.88 eV above the valence-band top and 0.76 eV below the conduction-band bottom. It takes more than one electron at once (negative U), and there the charge 0 lies 0.24 eV higher.", "Counting from the valence-band top, the study from r²SCAN+rVV10's energies, in the same gap, has (+1/−1) at 0.75 eV.", "At a charge of +1, it has 1 Se at 1.55 Å. At a charge of −1, it has 1 Se at 1.47 Å.", "The remaining notes are on the crystal's structure and ground state.", "At its size, the gap in r²SCAN+rVV10 is typically 20 to 40% too narrow, by our tests, and can be under half the real one."]}, "run_times": {"this_property": ["Our DFT code, r²SCAN single point, 2 runs (6 atoms): 7 s (60 k-points) and 14 s (240 k-points) on 4 vCPUs (AMD EPYC).", "Our DFT code, r²SCAN single point with band energies, 5 runs (6 atoms): from 6 s (60 k-points, bands at 15 k-points) to 15 s (60 k-points, bands at 103 k-points) on 4 vCPUs (AMD EPYC), summing to 53 s.", "Our DFT code, HSE06 single point with band energies (6 atoms, 81 k-points, bands at 7 k-points): 2.0 min on 16 vCPUs (AMD EPYC).", "Our DFT code, r²SCAN DFPT Γ-point phonons, permittivity and Born charges with their ground state (6 atoms, 120 k-points, 800-point k-mesh for the density and further k-points of its own for the field's response): 2.3 min on 16 vCPUs (AMD EPYC).", "pydefect, finite-size charge corrections, 18 runs: 2 to 3 s each on 4 vCPUs, summing to 42 s.", "Its runs, timed or not, include those on the perfect crystal, and the semilocal search for the defect's structures."]}}